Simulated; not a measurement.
{"formula": "Sr2MgAg3Ga4", "space_group": "P-4m2", "property": "electric field gradients and quadrupole couplings", "method": {"name": "r²SCAN", "program": "dft", "known_error": "In our tests on 74 crystals, 83 quadrupole couplings of various elements lay typically 10% from the measured ones, and within 25% four times in five, though small ones can be far off."}, "notes": ["The gradients are for atoms at rest. Vzz is the tensor's principal value of largest size. A coupling is the size of eQVzz/h, for the isotope's tabulated quadrupole moment Q (Stone, IAEA, INDC(NDS)-0833, 2021). A site's number counts its element's sites in the structure's order."], "caution": "Some of these results are doubtful; see the notes after them.", "values": {"sites": {"Sr": {"Vzz_1e21_V_per_m2": 2.75, "asymmetry": 0.19, "isotope": "87Sr", "quadrupole_coupling_size_MHz": 20.3, "highest_NQR_line_MHz": 3.37}, "Mg": {"Vzz_1e21_V_per_m2": -0.49, "asymmetry": 0.0, "isotope": "25Mg", "quadrupole_coupling_size_MHz": 2.37, "highest_NQR_line_MHz": 0.712}, "Ag1": {"Vzz_1e21_V_per_m2": -0.98, "asymmetry": 0.0}, "Ag2": {"Vzz_1e21_V_per_m2": -2.03, "asymmetry": 0.27}, "Ga1": {"Vzz_1e21_V_per_m2": -3.57, "asymmetry": 0.0, "Vzz_axis": "along c", "isotope": "69Ga", "quadrupole_coupling_size_MHz": 14.7, "highest_NQR_line_MHz": 7.37}, "Ga2": {"Vzz_1e21_V_per_m2": -3.54, "asymmetry": 0.0, "Vzz_axis": "along c", "isotope": "69Ga", "quadrupole_coupling_size_MHz": 14.6, "highest_NQR_line_MHz": 7.32}, "Ga3": {"Vzz_1e21_V_per_m2": 1.82, "asymmetry": 0.37, "Vzz_axis": "at right angles to c", "isotope": "69Ga", "quadrupole_coupling_size_MHz": 7.51, "highest_NQR_line_MHz": 3.84}}}, "structure": {"cell": {"a": 4.415, "c": 11.416}, "sites": [["Sr", "2g", 0, 0.5, 0.2562], ["Mg", "1a", 0, 0, 0], ["Ag", "1b", 0.5, 0.5, 0], ["Ag", "2g", 0, 0.5, 0.6302], ["Ga", "1c", 0.5, 0.5, 0.5], ["Ga", "1d", 0, 0, 0.5], ["Ga", "2g", 0, 0.5, 0.8594]], "relaxed_in": "r²SCAN", "starting_structure": "a calculated one from the Alexandria database"}, "ground_state": {"method": "r²SCAN", "program": "dft", "energy_above_hull_meV_per_atom": 99, "magnetic_order": "none"}, "notes_on_the_results": {"notes": ["By Löwdin's projections, Ga1's p orbital along the axis of Vzz holds 0.87 electrons, and the two across it 0.71 each on average; Ga2's p orbital along the axis of Vzz holds 0.87 electrons, and the two across it 0.70 each on average; Ga3's p orbital along the axis of Vzz holds 0.88 electrons, and the two across it 0.95 each on average. These counts move charge from anions to cations, so they compare only between sites with like neighbours, and to about 0.03 electron. In our tests an imbalance of under 0.2 electron followed the gradient poorly.", "At Sr, Mg, Ag1 and Ag2, a coarser mesh of k-points may change the gradient by up to a quarter, or by 0.04 × 10²¹ V/m² where it is small."]}, "run_times": {"this_property": ["r²SCAN single point with electric field gradients (10 atoms, 1,690 k-points): 24 s on 16 vCPUs (AMD EPYC).", "r²SCAN single point with electric field gradients (10 atoms, 800 k-points): 56 s on 4 vCPUs (AMD EPYC).", "r²SCAN single point (10 atoms, 384 k-points): 47 s on 4 vCPUs (AMD EPYC).", "Together these used 13 vCPU-minutes."]}}